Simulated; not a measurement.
{"formula": "ZrRuRhGa", "space_group": "F-43m", "property": "band gap", "method": {"name": "HSE06, without phonons or spin–orbit coupling", "program": "dft", "known_error": "In our tests HSE06 closed several narrow gaps, of up to 0.3 eV, and an optical one of 0.75 eV. A zero can also be false where the real crystal has a lower symmetry."}, "values": {"band_gap_eV": 0.0}, "structure": {"cell": {"a": 6.264}, "sites": [["Zr", "4a", 0, 0, 0], ["Ru", "4c", 0.25, 0.25, 0.25], ["Rh", "4d", 0.75, 0.75, 0.75], ["Ga", "4b", 0.5, 0.5, 0.5]], "relaxed_in": "r²SCAN", "starting_structure": "a calculated one from the Open Quantum Materials Database"}, "ground_state": {"method": "r²SCAN", "program": "dft", "energy_above_hull_meV_per_atom": 0, "band_gap_eV": 0.0, "magnetic_order": "none"}, "notes_on_the_results": {"notes": ["The valence and conduction bands overlap, by at least 0.16 eV."]}, "run_times": {"this_property": ["HSE06 single point with band energies (4 atoms, 6×6×6 k-mesh, bands at 3 k-points): 13 s on 16 vCPUs (AMD EPYC)."]}}